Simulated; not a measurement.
{"formula": "Co0.25Mg0.75CrO4", "space_group": "Cmcm", "property": "random alloy", "of": {"alloy": "Co1-xMgxCrO4", "x": 0.75}, "method": {"name": "r²SCAN+U (U = 2.3 eV on Co and 1 eV on Cr) on a special quasirandom cell of 96 atoms, at 0 K and without the entropy of mixing; the gap is HSE06's without spin–orbit coupling, from that cell's highest filled level to its lowest empty one", "program": "The DFT code, and icet 4.0 for the arrangement", "known_error": "In our tests on 44 magnetic insulators of 3d metals, HSE06 missed the measured gap, mostly an edge of absorption, by 0.7 eV on average, and was usually too wide."}, "notes": ["The gap is that of one small arrangement, whose outermost levels may lie on a few atoms, so it can differ in a larger cell.", "In our tests two codes' mixing energies differed by up to 1.3 meV per atom, which here would be 0.04 eV in the interaction parameter.", "r²SCAN+U can choose the wrong magnetic order for an end member, or give one to a crystal that really has none.", "The cell holds only 4 Co atoms, so it is a rough stand-in for a random alloy.", "The distances are means over each shared site's 6 nearest atoms.", "The formation energy is relative to Co's fitted energy, hcp Mg, Cr's fitted energy and O₂'s fitted energy."], "structure": {"cell": {"a": 5.491, "b": 8.299, "c": 6.324}, "sites": [[{"Co": 0.25, "Mg": 0.75}, "4a", 0, 0, 0], ["Cr", "4c", 0, 0.3587, 0.25], ["O", "8f", 0, 0.2464, 0.0431], ["O", "8g", 0.2522, 0.4735, 0.25]], "relaxed_in": "r²SCAN+U", "starting_structure": "one between the relaxed CoCrO4 and MgCrO4, both begun in the structure of CoCrO4, which is a measured one from the Crystallography Open Database"}, "values": {"band_gap_eV": 2.87, "mixing_energy_meV_per_atom": 0.1, "interaction_parameter_eV_per_shared_site": 0.003, "formation_energy_eV_per_atom": -2.05, "net_spin_moment_μB_per_atom": 0.0, "mean_sizes_of_spin_moments_in_atomic_spheres_μB": {"Co": 2.58}, "density_g_per_cm3": 3.43, "volume_Å3_per_atom": 12.01, "volume_above_vegards_law_percent": -0.1, "mean_nearest_neighbour_distances_Å": {"Co–O": 2.08, "Mg–O": 2.09}}, "ground_state": {"method": "r²SCAN+U", "program": "dft", "energy_above_hull_meV_per_atom": 0}, "notes_on_the_results": {"notes": ["The cell's spins were started in the antiferromagnetic order that was found for CoCrO4, with its ions' orbitals filled as in the end members. No other start was tried, so a lower state may exist, and a real alloy's spins may be disordered. The mixing energy is taken from each end member's own lowest state, which for MgCrO4 has no moments.", "The structure is the supercell's average, in CoCrO4's symmetry, and the atoms lie up to 0.02 Å from its sites. A learned potential took the relaxation's first steps, and DFT finished it."]}, "run_times": {"this_property": ["r²SCAN+U single point, 20 runs: from 7 s (12 atoms, 60 k-points, light settings) to 2.5 min (24 atoms, 144 k-points, spin-polarised) on 4 vCPUs, summing to 8.6 min.", "r²SCAN+U search for the lowest filling of the orbitals, 2 runs (spin-polarised, light settings): 15 s (24 atoms, 12 k-points) and 3.0 min (12 atoms, 3×3×3 k-mesh) on 4 vCPUs.", "r²SCAN+U relaxation, 3 runs (12 atoms): from 15 s (320 k-points, 4 steps) to 26 s (60 k-points, 8 steps) on 4 vCPUs, summing to 57 s.", "r²SCAN+U relaxation (24 atoms, 144 k-points, spin-polarised, 5 steps): 5 s on one H100 GPU.", "r²SCAN+U single point with band energies, 2 runs (24 atoms, 144 k-points, spin-polarised): 73 s (bands at 97 k-points) and 82 s (bands at 32 k-points) on 4 vCPUs (Intel Xeon 6975P-C).", "The learned potential PET-OMat, first guess at the structure, which DFT may not use (12 atoms): 7 s on 4 vCPUs (AMD EPYC).", "r²SCAN+U single point, 2 runs (12 atoms): 8 s (288 k-points) and 23 s (60 k-points, spin-polarised) on 4 vCPUs.", "r²SCAN+U single point (96 atoms, 48 k-points, spin-polarised): 11 min on 16 vCPUs (Intel Xeon).", "r²SCAN+U relaxation (12 atoms, 60 k-points, 7 steps): 8 s on 4 vCPUs (AMD EPYC).", "r²SCAN+U relaxation (96 atoms, 12 k-points, spin-polarised, 5 steps): 5.3 min on 16 vCPUs (Intel Xeon).", "r²SCAN+U single point with band energies, 3 runs: from 22 s (12 atoms, 288 k-points, bands at 91 k-points) to 7.4 min (96 atoms, 48 k-points, bands at 7 k-points, spin-polarised) on 16 vCPUs, summing to 13 min.", "r²SCAN+U single point with band energies (12 atoms, 288 k-points, bands at 8 k-points): 6 s on 4 vCPUs (AMD EPYC).", "The learned potential PET-OMat, relaxations of the shaken end members, with the choice of their supercell (96 atoms): 31 s on 4 vCPUs (AMD EPYC).", "icet and the learned potential PET-OMat, search for a special quasirandom structure, and its relaxation to start DFT from (96 atoms): 32 s on 4 vCPUs (AMD EPYC).", "HSE06 single point with band energies (96 atoms, 8 k-points, bands at 1 k-point, spin-polarised): 9.8 min on 32 vCPUs (Intel Xeon).", "Together these used 14 vCPU-hours and 5 s of an H100.", "Its runs, timed or not, include those on its pure end members."]}}